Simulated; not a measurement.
{"formula": "PtI2", "space_group": "P2_1/c", "property": "Bader charges", "method": {"name": "r²SCAN+rVV10, with Bader's analysis of the density", "program": "our DFT code", "known_error": "In our tests on over 100 crystals, our DFT code's and VASP's mean charges of an element differed by 0.01 e in the median, and by about 0.3 e at most, in perchlorates, where our DFT code's match a calculation with all the electrons."}, "notes": ["A Bader charge is not an oxidation state: in a salt it's usually smaller, and in an alloy it also counts how the atoms share the space.", "Our own script averages the atoms' charges, and gives any maximum of the density on a bond between two like atoms of a non-metal or metalloid to those atoms.", "The values leave out spin–orbit coupling.", "The remaining notes are on the crystal's structure and ground state.", "In our tests on compounds of Rh, Ir, Pd, Pt or Au with oxygen or a halogen, the gap in r²SCAN+rVV10 was typically 30 to 50% narrower than HSE06's, which may itself be too wide.", "With spin–orbit coupling a gap in r²SCAN+rVV10 is usually too narrow, so it needn't be nearer the real one than the gap without."], "caution": "The crystal's structure or ground state is in some doubt; see the notes after the results.", "structure": {"cell": {"a": 6.662, "b": 8.663, "c": 6.909, "beta": 103.15}, "sites": [["Pt", "4e", 0.2382, 0.1272, 0.4974], ["I", "4e", 0.0156, 0.5834, 0.7717], ["I", "4e", 0.4616, 0.1687, 0.2349]], "relaxed_in": "r²SCAN+rVV10", "starting_structure": "a calculated one from the Materials Project"}, "values": {"mean_charges_e": {"Pt": -0.06, "I": 0.03}, "mean_basin_volumes_Å3": {"Pt": 22.6, "I": 37.2}}, "ground_state": {"method": "r²SCAN+rVV10", "program": "our DFT code", "energy_above_hull_meV_per_atom": 16, "magnetic_order": "none"}, "notes_on_the_results": {"notes": ["The remaining notes are on the crystal's structure and ground state.", "Only estimates put some other structures of this formula higher, so one may still be lower. They rest partly on a stored DFT result in VASP's r²SCAN, shifted by a fit to the scale of our DFT code's r²SCAN+rVV10, and partly on a structure that a learned potential relaxed, and DFT didn't."]}, "run_times": {"this_property": ["Our DFT code, r²SCAN+rVV10 single point with Bader charges (12 atoms, 108 k-points): 13 s on 16 vCPUs (AMD EPYC)."]}}